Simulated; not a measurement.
{"formula": "RbLaTiO4", "space_group": "P4/nmm", "property": "refractive index and optical absorption", "method": {"name": "r²SCAN by independent particles, moved to HSE06's gap, without excitons, local fields, phonons or spin–orbit coupling", "program": "dft", "known_error": "In our tests on 54 crystals with direct gaps over 1.2 eV, it missed the refractive index measured below the gap by 3% on average, while Abbe numbers were about a quarter too high, and absorption near the edge was often only half the measured."}, "notes": ["r²SCAN misplaces the f levels of La, so the transitions from or to them are unreliable.", "The onsets share the error of HSE06's gap. In our tests on 35 oxides of early transition metals to which it gave over 4 eV, HSE06's gap was always wider than the measured one, mostly an edge of absorption, by 1.0 eV on average.", "The remaining notes are on the crystal's structure and ground state.", "The gap in r²SCAN is typically 20 to 30% too narrow, by our tests."], "structure": {"origin_choice": 2, "cell": {"a": 3.877, "c": 13.817}, "sites": [["Rb", "2c", 0.25, 0.25, 0.0942], ["La", "2c", 0.25, 0.25, 0.3978], ["Ti", "2c", 0.25, 0.25, 0.748], ["O", "2c", 0.25, 0.25, 0.5673], ["O", "2c", 0.25, 0.25, 0.8739], ["O", "4f", 0.75, 0.25, 0.2801]], "relaxed_in": "r²SCAN", "starting_structure": "a calculated one, made by putting other elements into a structure from the Materials Project or the Crystallography Open Database and relaxing it with the learned potential PET-OMat"}, "values": {"refractive_index_at_long_wavelengths": 2.01, "electronic_permittivity": 4.03, "refractive_index_at_589_nm": 2.05, "refractive_index_at_589_nm_by_polarisation": {"across c": 2.03, "along c": 2.09}, "birefringence_at_long_wavelengths": 0.066, "birefringence_at_589_nm": 0.064, "abbe_number": 32, "onset_of_direct_absorption_at_1_per_μm_eV": 4.26, "onset_above_band_gap_eV": 0.2, "onset_of_direct_absorption_at_10_per_μm_eV": 5.33, "direct_absorption_at_589_nm_per_μm": 0, "efficiency_of_an_ideal_solar_cell_0.5_μm_thick_by_direct_absorption_percent": 0.0}, "ground_state": {"method": "r²SCAN", "program": "dft", "energy_above_hull_meV_per_atom": 0, "magnetic_order": "none"}, "notes_on_the_results": {"notes": ["Every transition is moved up by 1.24 eV, which makes the least direct gap 4.21 eV, as in HSE06. The band gap in HSE06 is 4.06 eV, and without phonons nothing is absorbed between the two.", "The transition across r²SCAN's least direct gap, at Γ, is forbidden or nearly so: its Kane energy 2|p|²/m is under 0.01 eV. The first transition at that point whose mean Kane energy is 1 eV or more lies 0.11 eV higher.", "Some polarisation reaches 1 per μm at 4.24 eV, and at 5.46 eV all of them do, a spread of 1.22 eV. By axis, it is first reached at 4.24 eV across c and 5.46 eV along c.", "Up to 11 eV, the mean ε₂, smoothed by 0.1 eV, has peaks of 4.9 at 7.7 eV, 4.9 at 8.9 eV and 4.9 at 9.8 eV."]}, "run_times": {"this_property": ["HSE06 single point with band energies (14 atoms, 50 k-points, bands at 5 k-points): 16 s on 16 vCPUs (AMD EPYC).", "r²SCAN single point with independent-particle optics (14 atoms, 72 k-points, 36-point k-mesh for the optics, 134 bands, k·p interpolation between the k-points): 74 s on 4 vCPUs (Intel Xeon).", "r²SCAN single point with independent-particle optics (14 atoms, 72 k-points, 1 k-point for the optics, 57 empty bands): 24 s on 4 vCPUs (Intel Xeon).", "Together these used 11 vCPU-minutes."]}}